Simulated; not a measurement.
{"formula": "Mg3Pd2Zn", "space_group": "P4/mmm", "property": "relaxed structure and formation energy", "method": {"name": "r²SCAN", "program": "dft", "known_error": "On alloys and other crystals with few anions or none in our tests, it missed measured formation enthalpies by 0.05 eV per atom and volumes by 1.5% on average. Its competing phases and elements may have used any of our builds. Put on one zero, their energies agreed within 0.13 meV per atom in nine of ten, but about one magnetic run in fifty ended in another state."}, "notes": ["A learned potential took the relaxation's first steps, and DFT finished it. No distortion of lower symmetry was looked for, except any that an order of spins or orbitals brings, so the crystal may be unstable against one.", "The hull is built from a list of measured and predicted phases of these elements, in the same method. Most of those were relaxed by a learned potential and then loosely by DFT, which in a few left the potential's cell as it was.", "In our tests the cohesive energies of 22 transition metals missed by 0.4 eV per atom on average, and a compound carries its elements' errors in proportion.", "The states at the Fermi level are averaged over about 0.1 eV.", "A label such as Mg1 counts that element's sites, in the structure's order.", "The formation energy is relative to hcp Mg, fcc Pd (ferromagnetic in r²SCAN, unlike the real metal; the moments lower that metal by about 10 meV per Pd atom) and hcp Zn.", "Our list of phases has no other structure of this formula, so none was compared."], "values": {"formation_energy_eV_per_atom": -0.523, "energy_above_hull_meV_per_atom": 30, "cohesive_energy_eV_per_atom": 2.99, "band_gap_eV": 0.0, "states_at_fermi_level_per_eV_per_atom": 0.33, "unenhanced_sommerfeld_coefficient_mJ_per_K2_per_mol_of_atoms": 0.77, "density_g_per_cm3": 6.0, "volume_Å3_per_atom": 16.21, "magnetic_order": "none", "dimensions_of_bonding": 3, "is_polar": false, "nearest_neighbours_Å": {"Mg–Pd": 2.72, "Mg–Zn": 2.82}, "neighbours": {"Mg1": "8 Pd at 2.75 Å and 6 Mg (4 at 3.15 and 2 at 3.16 Å)", "Mg2": "4 Pd at 2.72 Å, 4 Zn at 2.82 Å and 5 Mg (4 at 3.15 and 1 at 3.16 Å)", "Pd": "8 Mg (4 at 2.72 and 4 at 2.75 Å) and 5 Pd (4 at 3.15 and 1 at 3.21 Å)", "Zn": "8 Mg at 2.82 Å and 4 Zn at 3.15 Å"}, "shortest_distances_of_other_pairs_Å": {"Pd–Zn": 3.29}, "lowest_mixture_of_other_formulas": [{"formula": "Mg2PdZn", "space_group": "Cmcm", "share_of_atoms": 0.667, "formation_energy_eV_per_atom": -0.471, "structure_is_by_analogy": true}, {"formula": "MgPd", "space_group": "Pm-3m", "share_of_atoms": 0.333, "formation_energy_eV_per_atom": -0.717, "structure_is_from": "the Materials Project"}], "energy_above_that_mixture_meV_per_atom": 30}, "structure": {"cell": {"a": 3.152, "c": 9.787}, "sites": [["Mg", "1a", 0, 0, 0], ["Mg", "2g", 0, 0, 0.3229], ["Pd", "2h", 0.5, 0.5, 0.1638], ["Zn", "1d", 0.5, 0.5, 0.5]], "relaxed_in": "r²SCAN", "before_relaxation": {"source": "a calculated one from the Alexandria database", "space_group": "P4/mmm", "cell": {"a": 3.188, "c": 9.869}, "sites": [["Mg", "1a", 0, 0, 0], ["Mg", "2g", 0, 0, 0.3214], ["Pd", "2h", 0.5, 0.5, 0.1635], ["Zn", "1d", 0.5, 0.5, 0.5]]}}, "notes_on_the_results": {"notes": ["The relaxed crystal is itself among the listed phases, one from Alexandria.", "No lower state came from starting with parallel spins."]}, "run_times": {"relaxation_and_ground_state": ["The learned potential PET-MAD, first guess at the structure, which DFT may not use (6 atoms): 11 s on 4 vCPUs (AMD EPYC).", "r²SCAN single point, 5 runs (6 atoms): from 5 s (324 k-points, light settings) to 11 s (968 k-points) on 4 vCPUs (AMD EPYC), summing to 41 s.", "r²SCAN relaxation (6 atoms, 384 k-points, 8 steps): 20 s on 4 vCPUs (AMD EPYC).", "r²SCAN relaxation (6 atoms, 968 k-points, 6 steps): 10 s on 16 vCPUs (AMD EPYC).", "r²SCAN single point with band energies (6 atoms, 486 k-points, bands at 234 k-points): 17 s on 4 vCPUs (AMD EPYC).", "Together these used 8.6 vCPU-minutes."]}}